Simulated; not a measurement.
{"what": "the Ti 2p, O 1s and N 1s XPS lines at a defect", "defect": "Ti in place of Hf", "place": "2.6 Å from the electrode's outer plane at interface 1", "stack": "amorphous HfO₂ between TiN(001) electrodes with 5.2 more O per nm²", "series": ["XPS lines: Impurities in place of the oxide's cation at interface 1, in a stack of amorphous HfO₂ between TiN(001) electrodes with 5.2 more O per nm², by the element", "XPS lines: Ti in place of the oxide's cation at the interface, for amorphous HfO₂ between electrodes, by the electrode"], "model": "The clean cell has 301 atoms and an area of 116 Å², with sides of 10.8 and 10.8 Å. It repeats the electrode and the oxide with no vacuum, so it's a shorted capacitor with two interfaces, whose outer planes of metal are 20.0 Å apart. The electrode is 5 atomic planes of rock-salt TiN(001). It has r²SCAN's lattice. The oxide has 6 O atoms beyond its formula for each interface. So thin a glass lies partly in layers along the electrodes. In r²SCAN this glass's bands lie about 0.3 eV higher in its middle than near its faces, which a charged defect feels. The learned potential PET-MAD melted the oxide and cooled it over 19 ps to its bulk's density, with springs that kept the electrode whole and the layers from mixing. r²SCAN took the lowest of 3 such stacks, tried 14 local disturbances on it (none of the last round lowered it by over 0.06 eV), and relaxed its atoms and period. It is one model, and a real interface has many structures. A barrier comes from a straight line through the oxide's inner potentials, extended towards the metal, though in a glass they can bend. ", "method": "XPS binding energies by ΔSCF in VASP 6.6.1, with plane waves to 420 eV and PAW potentials, in the meta-GGA r²SCAN, the meta-GGA LAK and the GGA PBEsol, each self-consistent. A binding energy is the total energy with one core electron taken from one atom, less the ground state's, with the atoms held. The valence electrons relax about the hole. The hole is spherical and has no spin, and the other core electrons are frozen, so there are no multiplets, spin–orbit splittings, satellites or widths. The structures were relaxed beforehand in our DFT code's r²SCAN. The runs have the one k-point (¼, ¼, 0), 0.2 eV of Gaussian smearing and no spin. The electron goes to the Fermi level, so the cell stays neutral. The hole's periodic images are removed by this study's own model of a Gaussian charge between grounded plates, with the oxide's calculated optical permittivity. The metal's electrons screen the hole, partly on its own atom, whose gain is counted in the bands within about 1 eV of the Fermi level. Holes are made only in the metal and within about 5.5 Å of it, since in so small a cell a further one and its images can pull the oxide's conduction band down to the Fermi level. The defect has the lowest form that a search found near its site, from starts that were built by rule or proposed by learned potentials. It's named as it was built, and its bonds show what it became. Only a few of the added and near atoms have a hole. Most near ones were picked for a bond to an added atom or for the largest change of their potential in our DFT code, so they aren't typical. The Fermi level sets its charge. Its own images are removed by that model too, with the static permittivity and a charge that is fitted to the far atoms' levels. The PAW files are Hf_sv_GW, N, O and Ti_sv. Where mixing didn't settle, a run went on by direct minimisation, and any error from FEXCP is that first try's.", "known_errors": "Against measurements, this study's HSE06 values (r²SCAN's at metals) were off on average by 0.32 eV (28.4%) in 55 shifts of atoms at interfaces or defects (with the right sign in 50 of the 51 of 0.3 eV or more), 0.33 eV (12.1%) in 16 shifts between layers (with the right sign in 16 of the 16 of 0.3 eV or more) and 0.42 eV (42% of a typical shift of 1 eV) in 38 lines counted from another element's or from a metal's Fermi level. Our marks are 25% with nine right signs in ten for each of the first two groups, and 0.5 eV for the third. By those, the first misses. Without GeO₂'s values, whose miss led us to change Ge's PAW file, the first group was 0.29 eV (26.6%) off, and the first misses. 49 more measured values have no calculated one. A measured peak's assignment to a bonding is itself often inferred, and some were measured on another shell, as Ga's and Ge's 3d. Of the shifts in the first two groups, O's 12 were 0.50 eV (32.1%) off. As a test of the frozen core, HSE06's shifts between gas molecules were set against all-electron ΔSCF in PySCF: Ti 2p was, in one shift, 0.29 eV (7%) too large; O 1s was, on average over 15 shifts, 0.02 eV (1%) off; N 1s was, on average over 5 shifts, 0.07 eV (2%) off. The oxide's binding energies include this model's interface dipole, and are probably too high: against 18 measurements, such stacks' barriers for electrons in our DFT code's HSE06 were 0.8 eV off on average (25%) with oxidised interfaces and 1.3 eV (42%) with stoichiometric ones, mostly too low. In r²SCAN, in two stacks on Ru, a 4 × 4 mesh of k-points lowered the metal's line by 0.12 to 0.13 eV, which can be most of a metal atom's shift, and six of the oxide's by up to 0.06 eV (6% of a shift of 1 eV). In four stacks, twice the area moved eight of the oxide's lines by −0.07 to +0.12 eV. It raised most those whose hole draws part of an electron into the oxide, as happens where the barrier is low. ", "notes": ["In r²SCAN this glass's bands lie about 0.3 eV higher in its middle than near its faces, which a charged defect feels. ", "A hole within 3.5 Å of the metal can take much of an electron from it. Its value is then that of this well-screened state, which lies up to about 1 eV under the poorly screened one, may hold only part of the line's intensity, and doesn't count in a mean line. That is so in r²SCAN, LAK and PBEsol for Ti302 with the defect."], "conventions": "A shift is positive where the binding energy is higher, and counts from a layer's mean line in the clean stack: Ti 2p and N 1s from that of the electrode and O 1s from that of the amorphous HfO₂. A mean line is that of the layer's regular inner atoms, with their mean initial state and the mean screening of up to three of them. In the oxide they are those 3 to 5.5 Å from the metal, which screens them more than it would a thick film, and so unevenly that this zero is uncertain by a few tenths of an eV. A shift's initial-state part is that of the core's Kohn–Sham level in the ground state, and its final-state part is the rest, which comes from how the hole is screened. Each binding energy is calculated as a difference from the same line in a gas, and put on an absolute scale by the measured Ti 2p₃/₂ at 465.4 eV in TiCl₄ (as given in Kahk, Faraday Discuss., 236, 364, 2022), O 1s at 539.9 eV in H₂O (as given in Huang, J. Chem. Theory Comput., 20, 7990, 2024) and N 1s at 405.56 eV in NH₃ (as given in Huang, J. Chem. Theory Comput., 20, 7990, 2024). A shift uses no measured value. Bader charges are our DFT code's, in r²SCAN, without the hole. Atoms keep their numbers in the clean stack. A depth counts from the plane that divides two layers, which an interface's own atoms can lie on either side of. Added atoms follow the last. A change is an atom's binding energy with the defect, less its own in the clean stack. Places in Å count from the defect's centre, with z across the layers.", "mean_lines_of_the_clean_stack": [{"line": "Ti 2p", "layer": "electrode", "inner_atoms": 13, "of_which_a_hole_counts_in_the_mean": 1, "shift_eV": "the zero", "Ti 2p₃/₂ binding energy from the Fermi level, eV": {"r²SCAN": 455.06, "LAK": 454.93, "PBEsol": 455.51}, "standard_deviation_of_their_initial_state_shifts_in_PBEsol_eV": 0.03}, {"line": "N 1s", "layer": "electrode", "inner_atoms": 13, "of_which_a_hole_counts_in_the_mean": 1, "shift_eV": "the zero", "N 1s binding energy from the Fermi level, eV": {"r²SCAN": 397.29, "LAK": 397.24, "PBEsol": 397.5}, "standard_deviation_of_their_initial_state_shifts_in_PBEsol_eV": 0.02}, {"line": "O 1s", "layer": "amorphous HfO₂", "inner_atoms": 31, "of_which_a_hole_counts_in_the_mean": 3, "shift_eV": "the zero", "O 1s binding energy from the Fermi level, eV": {"r²SCAN": 530.04, "LAK": 530.01, "PBEsol": 530.18}, "standard_deviation_of_their_initial_state_shifts_in_PBEsol_eV": 0.27, "part of the line that is screening by the other layers, in the continuum model, eV": -0.31}], "the_same_atoms_in_the_clean_stack": [{"atom": "O286", "place": "4.1 Å into the amorphous HfO₂ from the electrode's outer plane at interface 1", "bonds_angstrom": {"Hf191": 1.992, "Hf280": 2.043, "Hf160": 2.146}, "bond_angles_degrees": [101, 108, 112], "bader_charge": -1.29, "O 1s shift, eV": {"r²SCAN": -0.43, "LAK": -0.43, "PBEsol": -0.41}, "parts_of_PBEsol's_shift_eV": {"initial_state": -0.42, "final_state": 0.01}, "O 1s binding energy from the Fermi level, eV": {"r²SCAN": 529.61, "LAK": 529.58, "PBEsol": 529.77}, "its_gain_of_electrons_with_the_hole_in_r²SCAN": 0.0}, {"atom": "N105", "place": "in the electrode's outer plane at interface 1", "bonds_angstrom": {"Ti81": 2.101, "Ti123": 2.127, "Ti130": 2.144, "Ti110": 2.176, "Ti109": 2.176, "Hf191": 2.746}, "bader_charge": -1.73, "N 1s shift, eV": {"r²SCAN": -0.74, "LAK": -0.77, "PBEsol": -0.69}, "parts_of_PBEsol's_shift_eV": {"initial_state": -0.55, "final_state": -0.14}, "N 1s binding energy from the Fermi level, eV": {"r²SCAN": 396.55, "LAK": 396.47, "PBEsol": 396.81}}], "with_the_defect": [{"place": "2.6 Å into the amorphous HfO₂ from the electrode's outer plane at interface 1", "new_bonds_angstrom": {"O220–Ti302": 1.99, "O230–Ti302": 2.42, "O275–Ti302": 2.12, "O283–Ti302": 1.97, "O286–Ti302": 1.8, "O291–Ti302": 1.99}, "atoms_with_a_hole": [{"atom": "Ti302", "which": "added", "place": "2.6 Å into the amorphous HfO₂ from the electrode's outer plane at interface 1", "bonds_angstrom": {"O286": 1.805, "O283": 1.965, "O291": 1.988, "O220": 1.994, "O275": 2.118, "O230": 2.419}, "bader_charge": 2.32, "Ti 2p shift, eV": {"r²SCAN": 2.06, "LAK": 2.12, "PBEsol": 1.83}, "parts_of_PBEsol's_shift_eV": {"initial_state": 1.49, "final_state": 0.34}, "Ti 2p₃/₂ binding energy from the Fermi level, eV": {"r²SCAN": 457.12, "LAK": 457.04, "PBEsol": 457.34}, "its_gain_of_electrons_with_the_hole_in_r²SCAN": 1.01}, {"atom": "O286", "which": "bonded to the added Ti", "place": "3.9 Å into the amorphous HfO₂ from the electrode's outer plane at interface 1", "bonds_angstrom": {"Ti302": 1.805, "Hf280": 2.083, "Hf160": 2.205}, "bond_angles_degrees": [104, 105, 124], "bader_charge": -1.18, "O 1s shift, eV": {"r²SCAN": -0.37, "LAK": -0.38, "PBEsol": -0.36}, "parts_of_PBEsol's_shift_eV": {"initial_state": 0.0, "final_state": -0.36}, "O 1s binding energy from the Fermi level, eV": {"r²SCAN": 529.67, "LAK": 529.63, "PBEsol": 529.82}, "its_gain_of_electrons_with_the_hole_in_r²SCAN": 0.0, "change_eV": {"r²SCAN": 0.06, "LAK": 0.05, "PBEsol": 0.05}, "parts_of_PBEsol's_change_eV": {"initial_state": 0.42, "final_state": -0.37}}, {"atom": "N105", "which": "2.7 Å from the defect's centre", "place": "in the electrode's outer plane at interface 1", "bonds_angstrom": {"Ti81": 2.07, "Ti123": 2.102, "Ti130": 2.143, "Ti109": 2.157, "Ti110": 2.178}, "bader_charge": -1.7, "N 1s shift, eV": {"r²SCAN": -0.8, "LAK": -0.83, "PBEsol": -0.75}, "parts_of_PBEsol's_shift_eV": {"initial_state": -0.59, "final_state": -0.16}, "N 1s binding energy from the Fermi level, eV": {"r²SCAN": 396.49, "LAK": 396.4, "PBEsol": 396.75}, "change_eV": {"r²SCAN": -0.06, "LAK": -0.06, "PBEsol": -0.06}, "parts_of_PBEsol's_change_eV": {"initial_state": -0.04, "final_state": -0.02}}], "near_atoms_angstrom": {"Ti302": [0.0, 0.0, 0.0], "O286": [-0.66, -1.02, 1.33], "O283": [0.78, 1.18, 1.37], "O291": [-0.5, 1.79, -0.69], "O220": [1.86, 0.07, -0.73], "O275": [-0.08, -1.98, -0.75], "O230": [-2.28, -0.44, -0.69], "N105": [-0.26, -0.12, -2.73], "O268": [-1.98, 1.33, 1.57], "O213": [2.24, -1.1, 1.64], "Hf160": [-1.93, -2.49, 0.29], "Hf266": [0.09, 3.06, 0.88], "Ti130": [1.85, 0.26, -2.63], "Ti123": [-0.65, 1.94, -2.58], "Ti109": [0.16, -2.23, -2.52], "Hf280": [-1.85, -0.28, 2.88], "Ti110": [-2.39, -0.51, -2.57]}, "PBEsol's initial-state changes of the near atoms' lines, with no hole, eV": {"O286 1s": 0.42, "O283 1s": 0.23, "O291 1s": 0.13, "O220 1s": 0.11, "O275 1s": 0.06, "O230 1s": -0.04, "N105 1s": -0.04, "O268 1s": -0.14, "O213 1s": -0.02, "Hf160 4f": 0.06, "Hf266 4f": 0.23, "Ti130 2p": -0.01, "Ti123 2p": 0.01, "Ti109 2p": 0.01, "Hf280 4f": 0.07, "Ti110 2p": -0.04}}], "agreement_of_the_functionals_on_the_changes": {"margin": 0.1, "all methods": {"on_each_atom's_sign": {"agree": 0, "disagree": 0, "too_close_to_tell": 2}, "on_each_pair's_order": {"agree": 1, "disagree": 0}}, "LAK against r²SCAN": {"on_each_atom's_sign": {"agree": 0, "disagree": 0, "too_close_to_tell": 2}, "on_each_pair's_order": {"agree": 1, "disagree": 0}, "mean_difference": -0.005, "mean_absolute_difference_as_percent_of_the_mean_size": null, "mean_absolute_difference_in_changes_between_atoms_as_percent_of_their_mean_size": 8.3}, "PBEsol against r²SCAN": {"on_each_atom's_sign": {"agree": 0, "disagree": 0, "too_close_to_tell": 2}, "on_each_pair's_order": {"agree": 1, "disagree": 0}, "mean_difference": -0.005, "mean_absolute_difference_as_percent_of_the_mean_size": null, "mean_absolute_difference_in_changes_between_atoms_as_percent_of_their_mean_size": 8.3}}, "median minutes for one hole on 32 CPUs, with each functional starting from the last one's orbitals": {"PBEsol": 13.8, "r²SCAN": 10.3, "LAK": 9.4}, "run_times": ["single points of the ground state in VASP, in PBEsol, then r²SCAN, then LAK, 2 runs (301 atoms): 2,310 to 3,814 s each on 32 vCPUs (AMD EPYC).", "single points with a core hole in VASP, in PBEsol, then r²SCAN, then LAK, 9 runs (301 atoms): 1,763 to 3,103 s each on 32 vCPUs (AMD EPYC, Intel Xeon)."]}